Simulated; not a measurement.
{"formula": "NaLi2CoF6", "space_group": "P1", "property": "magnetic ordering temperature, exchange couplings and magnons", "method": {"name": "r²SCAN+U (U = 2.3 eV on Co) fit to collinear orders' energies, with a classical Monte Carlo", "program": "The DFT code and UppASD 6.0.2", "known_error": "On oxides and fluorides with a U it was mostly too low, and came within a quarter of the measured ordering temperature for 7 of 9 in our first test but only 1 of 11 in a second, where it gave 0.1 to 2 times the measured one, and it was far too high for a ferromagnetic iodide."}, "notes": ["These values belong to the calculated collinear order, which may well not be the real one, and another order would have others.", "The couplings are from the energies of collinear orders, with the relaxed crystal held. 17 runs were made, in cells of up to 40 atoms. The k-meshes have 24 to 60 points.", "The magnons are from linear spin-wave theory without anisotropy.", "The Curie–Weiss temperature is much rougher than an ordering temperature, and can have the wrong sign where couplings compete.", "A coupling's neighbours are the number of such pairs that an atom of its first site has, on average.", "With the same couplings, quantum spins S would have mean-field and Curie–Weiss temperatures (S + 1)/S times as large as these classical ones.", "With a U the couplings and magnons may still be too strong. Classical spins order too low, which can hide that in the temperature.", "The remaining notes are on the crystal's structure and ground state.", "In our tests on five chlorides and bromides, the gap in r²SCAN with a U was up to 1.5 eV too narrow. We have tested no fluoride, whose gap may be several eV too narrow.", "r²SCAN+U can choose the wrong magnetic order, or give one to a crystal that really has none.", "With a U, an order of the d orbitals can distort a crystal far more than it really does."], "caution": "The crystal's structure or ground state is in some doubt; see the notes after the results.", "values": {"neel_temperature_K": 1.3, "mean_field_temperature_K": 1.8, "curie_weiss_temperature_K": -0.72, "model_keeps_the_order": true, "magnon_bandwidth_meV": 0.33, "fastest_magnon_speed_km_per_s": 0.13, "slowest_magnon_speed_km_per_s": 0.06, "mean_spins_with_what_they_induce_μB": {"Co": 4.0}, "chief_couplings": [{"pair": "Co–Co", "distance_Å": 5.08, "neighbours": 2, "spins": "parallel", "J_meV": 0.05}, {"pair": "Co–Co", "distance_Å": 5.15, "neighbours": 2, "spins": "parallel", "J_meV": -0.02}, {"pair": "Co–Co", "distance_Å": 5.18, "neighbours": 2, "spins": "parallel", "J_meV": 0.03}, {"pair": "Co–Co", "distance_Å": 5.51, "neighbours": 2, "spins": "opposed", "J_meV": -0.11}, {"pair": "Co–Co", "distance_Å": 5.57, "neighbours": 2, "spins": "opposed", "J_meV": -0.06}, {"pair": "Co–Co", "distance_Å": 5.62, "neighbours": 2, "spins": "opposed", "J_meV": 0.02}, {"pair": "Co–Co", "distance_Å": 7.47, "neighbours": 2, "spins": "opposed", "J_meV": 0.0}]}, "structure": {"cell": {"a": 5.079, "b": 5.154, "c": 5.51, "alpha": 62.84, "beta": 63.99, "gamma": 60.79}, "sites": [["Na", "1a", 0, 0, 0], ["Li", "1a", 0.2177, 0.186, 0.3775], ["Li", "1a", 0.7181, 0.7233, 0.8537], ["Co", "1a", 0.5075, 0.5097, 0.4662], ["F", "1a", 0.1205, 0.7692, 0.6705], ["F", "1a", 0.3178, 0.5557, 0.2151], ["F", "1a", 0.4302, 0.1179, 0.671], ["F", "1a", 0.5633, 0.9, 0.1956], ["F", "1a", 0.7455, 0.4436, 0.681], ["F", "1a", 0.8997, 0.3223, 0.2093]], "relaxed_in": "r²SCAN+U (U = 2.3 eV on Co)", "starting_structure": "a calculated one from the Alexandria database"}, "ground_state": {"method": "r²SCAN+U", "program": "dft", "energy_above_hull_meV_per_atom": 20, "magnetic_order": "antiferromagnetic", "kind_of_order_is_decided_in_this_method": false}, "notes_on_the_results": {"notes": ["They are fitted to E = −Σ J e·e over pairs of unit vectors, so a positive J favours parallel spins. There are 7 couplings, out to 7.5 Å, which take in those of longer bonds. The fit misses the energies by 0.00 meV per spin, where those energies span 0.53 meV per spin.", "All of one atom's couplings add up to: Co +0.46 meV. In such a sum each counts as positive where it favours this order. In the model, parallel spins lie 0.33 meV per spin above this order, with the structure held.", "In the model this order is stable against every small turn, so no spiral, canting or other order lies lower.", "The remaining notes are on the crystal's structure and ground state.", "The crystal's relaxation began in space group R3 with 10 atoms in the primitive cell, and didn't keep that symmetry.", "The magnetic order is undecided, since the lowest states are too close to rank with confidence."]}, "run_times": {"this_property": ["r²SCAN+U single point, 17 runs (spin-polarised): from 19 s (20 atoms, 60 k-points) to 58 s (40 atoms, 24 k-points) on 16 vCPUs (Intel Xeon), summing to 10 min.", "UppASD, classical Heisenberg Monte Carlo temperature scan with the model's ground state and spin waves (2 spins and 14 couplings per cell, supercells of some thousands of spins): 21 s on 16 vCPUs (AMD EPYC).", "Together these used 2.9 vCPU-hours."]}}